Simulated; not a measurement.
{"formula": "SrGa2Al6", "space_group": "P4/mmm", "property": "electric field gradients and quadrupole couplings", "method": {"name": "r²SCAN", "program": "dft", "known_error": "In our tests on 74 crystals, 83 quadrupole couplings of various elements lay typically 10% from the measured ones, and within 25% four times in five, though small ones can be far off."}, "notes": ["The gradients are for atoms at rest. Vzz is the tensor's principal value of largest size. A coupling is the size of eQVzz/h, for the isotope's tabulated quadrupole moment Q (Stone, IAEA, INDC(NDS)-0833, 2021). A site's number counts its element's sites in the structure's order."], "caution": "Some of these results are doubtful; see the notes after them.", "values": {"sites": {"Sr": {"Vzz_1e21_V_per_m2": 1.77, "asymmetry": 0.0, "isotope": "87Sr", "quadrupole_coupling_size_MHz": 13.1, "highest_NQR_line_MHz": 2.18}, "Ga": {"Vzz_1e21_V_per_m2": 0.6, "asymmetry": 0.0, "isotope": "69Ga", "quadrupole_coupling_size_MHz": 2.48, "highest_NQR_line_MHz": 1.24}, "Al1": {"Vzz_1e21_V_per_m2": -0.3, "asymmetry": 0.0, "Vzz_axis": "along c", "isotope": "27Al", "quadrupole_coupling_size_MHz": 1.06, "highest_NQR_line_MHz": 0.318}, "Al2": {"Vzz_1e21_V_per_m2": -0.07, "asymmetry": 0.0, "Vzz_axis": "along c", "isotope": "27Al", "quadrupole_coupling_size_MHz": 0.235, "highest_NQR_line_MHz": 0.071}, "Al3": {"Vzz_1e21_V_per_m2": 1.29, "asymmetry": 0.65, "Vzz_axis": "at right angles to c", "isotope": "27Al", "quadrupole_coupling_size_MHz": 4.58, "highest_NQR_line_MHz": 1.28}}}, "structure": {"cell": {"a": 4.166, "c": 9.733}, "sites": [["Sr", "1a", 0, 0, 0], ["Ga", "2h", 0.5, 0.5, 0.1348], ["Al", "1b", 0, 0, 0.5], ["Al", "1d", 0.5, 0.5, 0.5], ["Al", "4i", 0, 0.5, 0.3015]], "relaxed_in": "r²SCAN", "starting_structure": "a calculated one from the Alexandria database"}, "ground_state": {"method": "r²SCAN", "program": "dft", "energy_above_hull_meV_per_atom": 73, "magnetic_order": "none"}, "notes_on_the_results": {"notes": ["At Al1, a coarser mesh of k-points changes the gradient by 14%.", "By Löwdin's projections, Al1's p orbital along the axis of Vzz holds 0.68 electrons, and the two across it 0.67 each on average; Al2's p orbital along the axis of Vzz holds 0.65 electrons, and the two across it 0.66 each on average; Al3's p orbital along the axis of Vzz holds 0.64 electrons, and the two across it 0.70 each on average. These counts move charge from anions to cations, so they compare only between sites with like neighbours, and to about 0.03 electron. In our tests an imbalance of under 0.2 electron followed the gradient poorly.", "At Sr and Ga, a coarser mesh of k-points may change the gradient by up to a quarter, or by 0.04 × 10²¹ V/m² where it is small."]}, "run_times": {"this_property": ["r²SCAN single point with electric field gradients (9 atoms, 2,352 k-points): 8 s on 16 vCPUs (AMD EPYC).", "r²SCAN single point with electric field gradients (9 atoms, 1,152 k-points): 15 s on 4 vCPUs (AMD EPYC).", "r²SCAN single point (9 atoms, 576 k-points): 13 s on 4 vCPUs (AMD EPYC).", "Together these used 4.0 vCPU-minutes."]}}